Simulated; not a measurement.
{"formula": "Ta2V4Co3C3", "space_group": "C2/c", "property": "magnetic ground state among collinear orders", "method": {"name": "r²SCAN", "program": "dft", "known_error": "On metals of V to Ni other than oxides and halides in our tests, it told rightly whether a magnet has a net moment or is an antiferromagnet in 82 of 96, made strong magnets' net moments 14% too large on average, and gave moments to 13 of 22 that have no magnetic order. Its competing phases and elements may have used any of our builds. Put on one zero, their energies agreed within 0.13 meV per atom in nine of ten, but about one magnetic run in fifty ended in another state."}, "notes": ["The moments are spins alone, and a site's is that within a sphere whose radius is about 0.4 of its atom's shortest bond.", "A label such as V1 counts that element's sites, in the structure's order.", "The values with spin–orbit coupling rest on a further run, with no atom moved and the spins started along c. All the others leave it out.", "Moments that are too large can reverse the polarisation's sign, as they do in iron.", "r²SCAN puts the magnetic metals Cr, Fe and Co too low in energy beside many of their compounds, so one that has been made can seem unstable, most of all where that element is among its competing phases.", "In our tests r²SCAN made most magnetic metals' net moments too large, a few by over half. A weak moment can be several times too large, and even a large one may not be real."], "caution": "Some of these results are doubtful; see the notes after them.", "structure": {"cell": {"a": 8.816, "b": 5.007, "c": 12.735, "beta": 103.53}, "sites": [["Ta", "8f", 0.0427, 0.0823, 0.8811], ["V", "8f", 0.1108, 0.4107, 0.0856], ["V", "8f", 0.2233, 0.4179, 0.4143], ["Co", "4e", 0, 0.4235, 0.25], ["Co", "8f", 0.2475, 0.1599, 0.2505], ["C", "4c", 0.25, 0.25, 0], ["C", "8f", 0.0827, 0.2472, 0.5004]], "relaxed_in": "r²SCAN", "starting_structure": "a calculated one from the Open Quantum Materials Database"}, "values": {"magnetic_order": "ferrimagnetic", "kind_of_order_is_decided_in_this_method": true, "net_moment_μB_per_formula_unit": 2.15, "magnetisation_T": 0.18, "site_moments_μB": {"V1": 0.09, "Co1": -1.53, "Co2": 1.75}, "spin_polarisation_at_fermi_level_percent": -5, "with_spin_orbit": {"sizes_of_spin_moments_μB": {"Co": {"from": 1.53, "to": 1.75}}, "net_spin_moment_μB_per_formula_unit": 2.13}, "without_it_on_the_same_k_points": {"sizes_of_spin_moments_μB": {"Co": {"from": 1.53, "to": 1.75}}, "net_spin_moment_μB_per_formula_unit": 2.14}, "list_of_orders": [{"order": "the ground state's order (spins opposed in none of the Co2–Co2 pairs at 2.52 Å, all of the Co1–Co2 pairs at 2.53 Å, all at 6.26 Å and none of the Co1–Co1 pairs at 6.43 Å)", "energy_meV_per_magnetic_atom": -22}, {"order": "spins opposed in all of the Co2–Co2 pairs at 2.52 Å, half of the Co1–Co2 pairs at 2.53 Å, half at 6.26 Å and all of the Co1–Co1 pairs at 6.43 Å", "energy_meV_per_magnetic_atom": -16.4}, {"order": "spins opposed in half of the Co2–Co2 pairs at 2.52 Å, 3/4 of the Co1–Co2 pairs at 2.53 Å, 1/4 at 6.26 Å and all of the Co1–Co1 pairs at 6.43 Å", "energy_meV_per_magnetic_atom": -15.8}, {"order": "parallel spins", "energy_meV_per_magnetic_atom": 0}]}, "ground_state": {"method": "r²SCAN", "program": "dft", "energy_above_hull_meV_per_atom": 54}, "notes_on_the_results": {"notes": ["By their coarse meshes of k-points, the list's energies can be several meV off.", "The polarisation is averaged over about 0.1 eV, and is negative since it favours the minority spin.", "Spins are parallel out to 2.50 Å, and opposed in all of the Co1–Co2 pairs at 2.52 Å and in all at 2.55 Å.", "This is the lowest state found from 21 collinear starts. The list's distances and energies, per Co, are from rougher runs with fewer k-points, on the structure relaxed from parallel spins. With the two compared states relaxed and with the full k-points, this state lies 29 meV per Co below parallel spins. The list leaves out further states, from −15.5 up."]}}